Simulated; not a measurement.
{"formula": "YAg2", "space_group": "I4/mmm", "property": "cell", "units": {"volume": "Å³ per atom", "a": "Å", "c": "Å"}, "notes": ["A calculated cell leaves out zero-point and thermal expansion, unless its method names them.", "The starting structure is a calculated one from the Materials Project, with 3 atoms in the primitive cell.", "A method without structure_from relaxed the crystal itself. Its time sums all of its runs on this crystal, with any search of magnetic orders. A method with structure_from starts from that ground state, whose runs its time leaves out, and so does one with relaxed_again_from, which then relaxes the crystal by its own method. Runs on elements and free atoms, which many crystals share, are mostly left out too. Machines differ, so like runs' times can differ severalfold. K-points are counted before symmetry."], "calculated": {"learned potentials": [{"method": "MACE-MPA-0 (a learned potential that was trained on PBE), at its own relaxed structure and not DFT's", "program": "UPET 0.3.1; MACE 0.3.16; ASE 3.30", "calculation": "a look by learned potentials", "values": {"volume": 21.8}, "vCPU_hours": 0.59, "longest_run": "The learned potentials MACE-MPA-0, PET-MAD, PET-OMat and PET-OMATPES, relaxation in each (65 atoms): 57 s on 4 vCPUs (AMD EPYC)", "time_is_shared_with": ["PET-MAD", "PET-OMATPES", "PET-OMat"]}, {"method": "PET-MAD (a learned potential that was trained on r²SCAN), at its own relaxed structure and not DFT's", "program": "UPET 0.3.1; MACE 0.3.16; ASE 3.30", "calculation": "a look by learned potentials", "values": {"volume": 21.34}, "vCPU_hours": 0.59, "longest_run": "The learned potentials MACE-MPA-0, PET-MAD, PET-OMat and PET-OMATPES, relaxation in each (65 atoms): 57 s on 4 vCPUs (AMD EPYC)", "time_is_shared_with": ["PET-OMATPES", "PET-OMat", "MACE-MPA-0"]}, {"method": "PET-OMat (a learned potential that was trained on PBE), at its own relaxed structure and not DFT's", "program": "UPET 0.3.1; MACE 0.3.16; ASE 3.30", "calculation": "a look by learned potentials", "values": {"volume": 21.66}, "vCPU_hours": 0.59, "longest_run": "The learned potentials MACE-MPA-0, PET-MAD, PET-OMat and PET-OMATPES, relaxation in each (65 atoms): 57 s on 4 vCPUs (AMD EPYC)", "time_is_shared_with": ["PET-MAD", "PET-OMATPES", "MACE-MPA-0"]}, {"method": "PET-OMATPES (a learned potential that was trained on r²SCAN), at its own relaxed structure and not DFT's", "program": "UPET 0.3.1; MACE 0.3.16; ASE 3.30", "calculation": "a look by learned potentials", "values": {"volume": 21.25}, "vCPU_hours": 0.59, "longest_run": "The learned potentials MACE-MPA-0, PET-MAD, PET-OMat and PET-OMATPES, relaxation in each (65 atoms): 57 s on 4 vCPUs (AMD EPYC)", "time_is_shared_with": ["PET-MAD", "PET-OMat", "MACE-MPA-0"]}], "the local density approximation": [{"method": "LDA", "program": "our DFT code", "values": {"volume": 19.76, "a": 3.631, "c": 8.992}, "vCPU_hours": 0.047, "longest_run": "Our DFT code, LDA relaxation (3 atoms, 3,888 k-points, 4 steps): 13 s on 4 vCPUs (AMD EPYC)"}], "GGAs": [{"method": "BLYP", "program": "our DFT code", "values": {"volume": 22.99, "a": 3.848, "c": 9.316}, "vCPU_hours": 0.043, "longest_run": "Our DFT code, BLYP relaxation (3 atoms, 3,087 k-points, 4 steps): 10 s on 4 vCPUs (AMD EPYC)"}, {"method": "PBE", "program": "VASP 6.6.1", "values": {"volume": 21.72, "a": 3.749, "c": 9.271}}, {"method": "PBE", "program": "our DFT code", "values": {"volume": 21.71, "a": 3.749, "c": 9.269}, "vCPU_hours": 0.05, "longest_run": "Our DFT code, PBE relaxation (3 atoms, 3,888 k-points, 4 steps): 14 s on 4 vCPUs (AMD EPYC)"}, {"method": "PBEsol", "program": "our DFT code", "values": {"volume": 20.5, "a": 3.674, "c": 9.115}, "vCPU_hours": 0.048, "longest_run": "Our DFT code, PBEsol relaxation (3 atoms, 3,888 k-points, 4 steps): 14 s on 4 vCPUs (AMD EPYC)"}, {"method": "PBEsol", "program": "VASP 6.6.1", "values": {"volume": 20.51, "a": 3.674, "c": 9.114}}, {"method": "revPBE", "program": "our DFT code", "values": {"volume": 22.31, "a": 3.785, "c": 9.344}, "vCPU_hours": 0.083, "longest_run": "Our DFT code, revPBE relaxation (3 atoms, 3,087 k-points, 4 steps): 12 s on 4 vCPUs (AMD EPYC)"}, {"method": "RPBE", "program": "our DFT code", "values": {"volume": 22.56, "a": 3.799, "c": 9.378}, "vCPU_hours": 0.084, "longest_run": "Our DFT code, RPBE relaxation (3 atoms, 3,087 k-points, 4 steps): 13 s on 4 vCPUs (AMD EPYC)"}], "GGAs with dispersion forces": [{"method": "BEEF-vdW", "program": "VASP 6.6.1", "values": {"volume": 22.3, "a": 3.777, "c": 9.378}}, {"method": "optB86b-vdW", "program": "VASP 6.6.1", "values": {"volume": 20.98, "a": 3.705, "c": 9.168}}, {"method": "PBE+D3", "program": "our DFT code", "values": {"volume": 20.7, "a": 3.682, "c": 9.161}, "vCPU_hours": 0.046, "longest_run": "Our DFT code, PBE+D3 relaxation (3 atoms, 3,888 k-points, 4 steps): 11 s on 4 vCPUs (AMD EPYC)"}, {"method": "rev-vdW-DF2", "program": "VASP 6.6.1", "values": {"volume": 21.09, "a": 3.714, "c": 9.174}}, {"method": "revPBE+D3", "program": "our DFT code", "values": {"volume": 20.37, "a": 3.656, "c": 9.142}, "vCPU_hours": 0.047, "longest_run": "Our DFT code, revPBE+D3 relaxation (3 atoms, 3,888 k-points, 4 steps): 12 s on 4 vCPUs (AMD EPYC)"}, {"method": "rVV10", "program": "VASP 6.6.1", "values": {"volume": 21.96, "a": 3.762, "c": 9.309}}, {"method": "vdW-DF-cx", "program": "VASP 6.6.1", "values": {"volume": 20.62, "a": 3.682, "c": 9.123}}, {"method": "vdW-DF2", "program": "VASP 6.6.1", "values": {"volume": 23.66, "a": 3.878, "c": 9.443}}, {"method": "vdW-DF3-opt2", "program": "VASP 6.6.1", "values": {"volume": 20.98, "a": 3.707, "c": 9.16}}], "meta-GGAs": [{"method": "LAK", "program": "VASP 6.6.1", "values": {"volume": 23.01, "a": 3.802, "c": 9.551}}, {"method": "MS2", "program": "VASP 6.6.1", "values": {"volume": 20.88, "a": 3.686, "c": 9.221}}, {"method": "revTPSS", "program": "VASP 6.6.1", "values": {"volume": 20.69, "a": 3.671, "c": 9.212}}, {"method": "r²SCAN", "program": "our DFT code", "values": {"volume": 21.23, "a": 3.715, "c": 9.226}, "vCPU_hours": 0.059, "longest_run": "Our DFT code, r²SCAN relaxation (3 atoms, 3,888 k-points, 5 steps): 22 s on 4 vCPUs (Intel Xeon 6975P-C)"}, {"method": "r²SCAN", "program": "VASP 6.6.1", "values": {"volume": 21.24, "a": 3.715, "c": 9.233}}, {"method": "r²SCAN", "program": "ABINIT 10.8.3", "values": {"volume": 21.24, "a": 3.716, "c": 9.228}}, {"method": "r²SCAN+D3", "program": "our DFT code", "values": {"volume": 20.77, "a": 3.684, "c": 9.179}, "vCPU_hours": 0.11, "longest_run": "Our DFT code, r²SCAN+D3 relaxation (3 atoms, 3,888 k-points, 5 steps): 17 s on 16 vCPUs (Intel Xeon)"}, {"method": "r²SCAN+D4", "program": "our DFT code", "values": {"volume": 20.97, "a": 3.698, "c": 9.199}, "vCPU_hours": 0.16, "longest_run": "Our DFT code, r²SCAN+D4 relaxation (3 atoms, 3,888 k-points, 5 steps): 28 s on 16 vCPUs (Intel Xeon)"}, {"method": "r²SCAN+rVV10", "program": "our DFT code", "values": {"volume": 20.87, "a": 3.691, "c": 9.193}, "vCPU_hours": 0.074, "longest_run": "Our DFT code, r²SCAN+rVV10 relaxation (3 atoms, 576 k-points, 6 steps): 19 s on 4 vCPUs (AMD EPYC 7R43)"}, {"method": "SCAN", "program": "VASP 6.6.1", "values": {"volume": 20.94, "a": 3.701, "c": 9.176}}], "hybrid functionals": [{"method": "B3LYP", "program": "our DFT code", "values": {"volume": 22.48, "a": 3.813, "c": 9.274}, "vCPU_hours": 3.1, "longest_run": "Our DFT code, B3LYP relaxation (3 atoms, 432 k-points, 6 steps): 12 min on 16 vCPUs (Intel Xeon)"}, {"method": "HSE06", "program": "our DFT code", "values": {"volume": 21.54, "a": 3.735, "c": 9.264}, "vCPU_hours": 0.8, "longest_run": "Our DFT code, HSE06 relaxation (3 atoms, 432 k-points, 4 steps): 2.7 min on 16 vCPUs (Intel Xeon)"}, {"method": "HSE06", "program": "VASP 6.6.1", "values": {"volume": 21.61, "a": 3.735, "c": 9.294}}, {"method": "HSE06+D3", "program": "our DFT code", "values": {"volume": 20.17, "a": 3.649, "c": 9.088}, "vCPU_hours": 0.97, "longest_run": "Our DFT code, HSE06+D3 relaxation (3 atoms, 432 k-points, 5 steps): 3.4 min on 16 vCPUs (AMD EPYC)"}, {"method": "HSEsol", "program": "our DFT code", "values": {"volume": 20.7, "a": 3.687, "c": 9.134}, "vCPU_hours": 0.79, "longest_run": "Our DFT code, HSEsol relaxation (3 atoms, 432 k-points, 5 steps): 2.7 min on 16 vCPUs (Intel Xeon)"}, {"method": "PBE0", "program": "our DFT code", "values": {"volume": 21.5, "a": 3.736, "c": 9.242}, "vCPU_hours": 0.66, "longest_run": "Our DFT code, PBE0 relaxation (3 atoms, 432 k-points, 4 steps): 2.2 min on 16 vCPUs (Intel Xeon)"}, {"method": "r²SCAN0", "program": "our DFT code", "values": {"volume": 21.23, "a": 3.721, "c": 9.203}, "vCPU_hours": 1.1, "longest_run": "Our DFT code, r²SCAN0 relaxation (3 atoms, 432 k-points, 4 steps): 3.9 min on 16 vCPUs (Intel Xeon)"}, {"method": "r²SCANh", "program": "our DFT code", "values": {"volume": 21.21, "a": 3.72, "c": 9.197}, "vCPU_hours": 0.63, "longest_run": "Our DFT code, r²SCANh relaxation (3 atoms, 432 k-points, 4 steps): 2.1 min on 16 vCPUs (Intel Xeon)"}]}, "without_a_value": [{"methods": ["AM05 in VASP"], "why": "Our set-up doesn't run it."}, {"methods": ["optB88-vdW in VASP"], "why": "Our set-up doesn't run it."}, {"methods": ["r²SCAN-L in VASP"], "why": "Our set-up doesn't run it."}, {"methods": ["OFR2 in VASP"], "why": "Our set-up doesn't run it."}]}